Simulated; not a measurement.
{"property": "adsorption energy beyond DFT", "adsorbate": "HfCl4", "adsorbate_name": "hafnium tetrachloride", "adsorbate_formula": "Cl4Hf", "surface": "TiN(111), with a full layer of NH in the places of the next N", "series": ["Adsorption of compounds of Hf on TiN(111), with a full layer of NH in the places of the next N, changing the ligands", "Adsorption of the compounds MCl4 on TiN(111), with a full layer of NH in the places of the next N, changing the central atom M", "Adsorption of HfCl4 on NHx-ended nitrides, changing the nitride", "Adsorption of HfCl4 on TiN(111), changing how the surface is ended"], "definition": "The energy of the slab with one adsorbate, less those of the relaxed clean slab and the free adsorbate, so that a negative one means binding. It has no zero-point, thermal or spin–orbit term.", "slab": "The slab was cut from the bulk crystal, with 7 atomic layers, of which 4 are Ti. The lowest 3 are held at the bulk's places. A held layer of O covers its back. Its cell has 48 Ti, 48 N, 12 H and 12 O, and one adsorbate on one side, which is 1.08 per nm².", "structures": "A value beyond DFT is from single points on r²SCAN+rVV10's lattice and structures, and not at its own minimum. The structure with the adsorbate is the lowest found in which it stays whole, from poses that learned potentials proposed. Its Hf is bonded to 2 N of the surface. It accepts 7 hydrogen bonds.", "methods": {"RPA": "Exact exchange and the RPA's correlation on PBEsol's orbitals, with PAW, cutoffs of 570 eV for the orbitals and 200 eV for the response, and the DFT code's own corrections for that cutoff and for the mesh. It takes the whole slab, without spin, in a cell 26 Å high, with a shifted 2×2 mesh, and the free adsorbate in a box. The slab has Fermi–Dirac smearing of 0.1 eV.", "the functionals": "Plane-wave PAW DFT, with a dipole correction and Gaussian smearing of 0.2 eV, extrapolated to none. r²SCAN+rVV10 relaxed the slabs at a cutoff of 570 eV with a shifted 2×2 mesh, and their energies are single points with a shifted 3×3 mesh. rev-vdW-DF2 and vdW-DF2 each relaxed the lowest structure and its references again, with no search of its own (so a looser form may be lower in it) and with the slab scaled to its own lattice, at 510 eV (570 for vdW-DF2). The free adsorbate is in a box, at Γ with 0.01 eV of smearing. The DFT code's cutoffs are the middle of a smooth edge, and its single points have its search for lower electronic states. The slab's runs have no spin."}, "known_errors": {"beyond DFT": "This sort of face and adsorbate is unchecked against measurements. In tests of convergence alone, a finer mesh or a higher response cutoff moved the RPA by 0.01 eV (1%) on average.", "the functionals": "This sort of face wasn't checked against measurements. On others r²SCAN+rVV10 mostly bound small adsorbates too strongly, with mean errors of 23% for atoms, radicals and CO on bare metals, 31% for other molecules there and 41% on bare conducting compounds. Against the RPA on its own structures, on Cu, Ru, Mo and TiN, r²SCAN+rVV10 bound molecules more strongly by 0.42 eV on average (44%, in 38 cases), and atoms and radicals by 0.45 eV (12%, in 17). rev-vdW-DF2 did so by 21% and 13%. In 70 random cases, two searches that were at least as thorough as this one differed by over 0.05 eV in five (by up to 1.2 eV, or about 50%), and in a sixth only one of them found a minimum with the molecule whole. So a lower structure is missed in a few per cent or more. In 25 cases, 1.3 to 2 times the area moved the energy by 0.02 eV on average (1%), and 0.19 at most. On ten metallic faces two more held layers moved CO's and O's energies by 0.06 eV on average (2%), and by 0.13 at most."}, "notes": ["The full, ordered layer is an idealised ending."], "adsorption_energy_eV": {"RPA": -1.37, "r²SCAN+rVV10": -1.57, "rev-vdW-DF2": -1.31, "vdW-DF2": -0.56}, "agreement": "All the methods agree on the sign.", "structure": {"about": "In Å, from the slab's nearest atom, with z along the outward normal.", "cell_ang": [[10.347, 0.0, 0.0], [-5.174, 8.961, 0.0], [0.0, 0.0, 31.0]], "adsorbate": ["Hf 2.22 2.87 0.86", "Cl 3.85 4.48 1.79", "Cl 3.89 1.30 1.79", "Cl 0.59 4.47 1.78", "Cl 0.62 1.24 1.78"], "nearest_atoms_of_the_slab": ["H 0.00 0.00 0.00", "H 0.00 5.72 0.00", "N 2.50 4.29 -0.90", "N 2.50 1.45 -0.90", "H 2.78 4.95 -0.17", "H 2.78 0.78 -0.17", "H 5.04 5.77 0.00", "H 5.04 -0.05 0.00", "H -0.34 2.86 -0.01", "H 5.15 2.85 0.01", "N -0.05 2.87 -0.99", "N -0.06 -0.13 -1.02", "Ti 3.43 2.87 -2.09", "N -0.06 5.86 -1.02", "N 5.11 5.85 -1.02", "N 5.11 -0.11 -1.02", "N 5.13 2.87 -1.01", "Ti 0.79 1.38 -2.08", "Ti 0.79 4.36 -2.08", "H 2.56 7.33 0.02", "H 2.56 -1.62 0.02", "H -2.65 4.35 0.02", "H -2.65 1.37 0.02"]}, "run_times": ["the RPA on PBEsol's orbitals, in the DFT code, 2 runs (120 to 125 atoms): 188 to 199 s each on one H200.", "the RPA on PBEsol's orbitals, for the free adsorbate, in the DFT code (5 atoms): 23 s on one H100."]}